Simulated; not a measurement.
{"fragment": "SiH3Cl", "formula": "SiH3Cl", "covered_by": "I*, 8 in the cell, or 5.9 a nm²", "face": "Mo₃Si(110)", "about": "Part of a network of reactions for the thermal atomic layer deposition of Mo3Si on itself. The slab was cut from the crystal at rev-vdW-DF2's lattice (a = 4.891 Å), and is 6.7 Å thick, with its lowest 44% of atoms held and Si outermost. In rev-vdW-DF2 it had the lowest surface energy of 15 endings of 5 low-index faces that aren't polar, each in its smallest cell, at chemical potentials midway between those of the film's equilibria with its two neighbouring solids. In rev-vdW-DF2's tests of this slab with Cl, CO and an adatom, a finer k-mesh than the energies' moved an energy of adsorption by up to 0.008 eV (0.5%), a wider cell (where the site was the same) by 0.005 eV (0.3%), and more held layers by 0.05 eV (3.1%), where the percentages are of those energies' mean size.", "method": "Plane-wave PAW DFT in our DFT code. rev-vdW-DF2 made the structures and vibrations, from starts that learned potentials proposed, and r²SCAN+rVV10, optB88-vdW and RPBE are single points on those structures. optB88-vdW is close kin to rev-vdW-DF2, so their agreement shows little. RPBE has no dispersion, so it binds large fragments too weakly, to the slab and to each other. A star marks what is adsorbed. Energies are electronic, with no zero-point energy unless they say so. PET-MAD ran with D3 dispersion. The slab is Mo48Si24, with its lowest 32 atoms held, in a cell of 1.35 nm² by 27.5 Å, with a dipole correction. Its k-mesh is 2×2 shifted for structures and 3×3 shifted for energies, which are extrapolated from a Gaussian smearing of 0.2 eV. Each energy had a search for lower electronic states. rev-vdW-DF2's also tested for a magnet, and the other methods have spin only where it found one. In a bond or a structure the slab's atoms are marked (s) and the layer's (l), and z is from the slab's highest atom under the layer alone. Atoms count as bonded within 1.22 times the sum of their covalent radii plus 0.1 Å, and hollows of different stacking aren't told apart. Wavenumbers are with the slab held still, so by the reduced mass the stretch of a bond to one of its atoms is too low, by up to about half where that atom is much the lighter. The layer is held still too, so the stretch of a heavy atom's bond to one of its light atoms can be several times too low. The layer's copies are spectators, and whatever the equation names is added to them. Every structure has that same count, which stay whole on the slab but are arranged anew, and its energy is taken against the layer alone, as its own search arranged it, which needn't be the lowest way. What is added can squeeze the spectators into the rest of a small cell, which can cost more than on a wide face at this coverage. Only a metal atom that is added, bare or in a complex, may bond to spectators, and not if one of its ligands is their like. Any other bond to one counts as another species, and so as another step. Whether such a layer would form, or last at a process's temperature, isn't tested here.", "the_layer_alone_in_rev-vdW-DF2": {"copies_by_their_bonds": {"I to 1 Mo and 1 Si": 8}}, "known_errors": ["Against 9 binding energies of H, O and small molecules on Ru, Rh and Ir, derived from measurements, the mean absolute error was 0.33 eV (29% of the mean size) in rev-vdW-DF2, 0.49 (43%) in r²SCAN+rVV10, 0.33 (29%) in optB88-vdW and 0.29 (25%) in RPBE. In rev-vdW-DF2, all of them were too strong. RPBE's error is mostly that of NH₃ and two alkanes, which it binds too weakly or not at all. In rev-vdW-DF2, 7 differences between them of over 0.2 eV (0.61 on average) were 25% off, and 100% had the right sign. So rev-vdW-DF2 missed our pass mark (0.2 eV and 25%, with differences under 50% off and 85% right in sign). Trends between faces are barely tested. No measured case had a halogen, a precursor or a large ligand, or was on Mo or a compound.", "That check is of clean faces. Among spectators only two values were checked, water's binding among O on Ru and CO's barrier to burning among O on Rh (with 0.44 of a layer, against the measured 0.5), and the mean absolute error was 0.18 eV (20% of the mean size) in rev-vdW-DF2, 0.33 (37%) in r²SCAN+rVV10, 0.18 (21%) in optB88-vdW and 0.27 (30%) in RPBE. These are too few for a pass.", "A lower arrangement may exist. A fragment that is no step's reactant has seldom had such a start.", "Of 161 random states and tops on covered faces, a search twice as long from another seed found one lower by over 0.1 eV for 29 (18%), by 1.12 eV at most, and only a higher one for 25. It found one for 1 of the 2 that had none.", "In 14 random cases with no spin in the narrower cells, VASP's r²SCAN+rVV10 gave the saddles' heights over their two ends within 0.008 eV of this program's on average (1.0% of their mean size), and 0.04 eV at worst."], "search": "The learned potential PET-MAD relaxed 56 starts, and then 32 changes to the lowest. The starts brought the free molecule down onto the layer or into a hole in it, or took its poses from the clean face, so a lower form may lie behind a barrier. Another learned potential relaxed the lowest again. DFT relaxed 5 of the proposed structures.", "reaction": "SiH3Cl(g) → SiH3Cl*", "its_energy_eV": {"covered": {"rev-vdW-DF2": -0.22, "r²SCAN+rVV10": -0.24, "optB88-vdW": -0.3, "RPBE": 0.11, "range": "0.41 eV, 189% of their mean size (0.08 eV without RPBE)", "signs": "differ, but only by RPBE's"}, "clean": {"rev-vdW-DF2": -1.57, "r²SCAN+rVV10": -1.69, "optB88-vdW": -1.43, "RPBE": -0.9}}, "rise_from_the_clean_face_eV": {"rev-vdW-DF2": 1.35, "r²SCAN+rVV10": 1.45, "optB88-vdW": 1.13, "RPBE": 1.01, "range": "0.44 eV, 36% of their mean size (0.32 eV without RPBE)", "signs": "agree"}, "entrance": "PET-MAD pressed the molecule through the layer onto the slab and lifted it off in several ways, and DFT relaxed only the highest point of the lowest one or two, with the height of its centre held and springs that keep its bonds from stretching far, which can raise it. A point whose layer then moved by over 0.8 Å is passed over, so the easiest way in may be lower. It lay 4.4 Å from the slab, and at 1.11 eV against the free molecule in rev-vdW-DF2. It was still 1.2 Å above the layer there, so that energy probably comes from bending the molecule or rearranging the layer, which weren't told apart. It may be a real cost of getting ready to bind, or may be the search's. The layer moved by up to 0.5 Å in that relaxation, so a point further in may lie higher.", "in_rev-vdW-DF2": {"bonded": "it lies clear of the slab", "bonded_on_the_clean_face": "Si to 2 Mo and 2 Si; H to 1 Mo (×2)", "bonds_to_the_slab_Å": "none, and the nearest contact is 4.70 Å", "own_bonds_Å": {"Si1–H2": 1.49, "Si1–H3": 1.49, "Si1–H4": 1.49, "Si1–Cl5": 2.07}, "bader_charge_e": -0.02, "bader_charges_e": {"Si1": 2.69, "H2": -0.65, "H3": -0.65, "H4": -0.65, "Cl5": -0.76}, "work_function_eV": {"the_layer_alone": 4.83, "with_it": 4.79}, "wavenumbers_cm-1": "24 25 41 49 61 100 515 637 640 912 921 924 2173 2187 2193", "to_the_nearest_spectators_Å": ["Cl5–I(l) 3.99", "H2–I(l) 4.13", "Si1–I(l) 4.18"], "structure_Å": "Si1 0.00 0.00 5.53; H2 0.61 0.98 4.59; H3 0.40 -1.39 5.17; H4 0.38 0.31 6.93; Cl5 -2.06 0.15 5.38; I(l) -1.26 2.32 2.13; I(l) 2.66 3.60 2.15; I(l) -1.33 -2.05 2.14"}, "notes": ["SiH3Cl* is bound differently on the clean face (Si to 2 Mo and 2 Si; H to 1 Mo (×2)), so the two faces' values are of unlike states."], "run_times": ["a search for a fragment's layers with the learned potential PET-MAD (84 atoms): 1,198 s on 16 vCPUs (AMD EPYC).", "anneals by molecular dynamics, and relaxations with a learned potential, and not DFT (80 atoms): 90 s on one shared H100.", "relaxations with a learned potential, and not DFT, 2 runs (80 to 85 atoms): 1 s each on one shared H100.", "rev-vdW-DF2 relaxation of a slab in our DFT code, 8 runs (80 to 85 atoms): 80 to 335 s each on 16 vCPUs (AMD EPYC, Intel Xeon).", "rev-vdW-DF2 single point on a slab in our DFT code, with a search for lower electronic states, 7 runs (80 to 85 atoms): 34 to 673 s each on 16 vCPUs (AMD EPYC, Intel Xeon).", "a search for a fragment's poses with the learned potential PET-MAD (77 atoms): 253 s on 16 vCPUs (AMD EPYC).", "a search for a fragment's poses among spectators with the learned potential PET-MAD (85 atoms): 655 s on 16 vCPUs (Intel Xeon).", "r²SCAN+rVV10 single point on a slab in our DFT code, with a search for lower electronic states, 4 runs (80 to 85 atoms): 166 to 402 s each on 16 vCPUs (AMD EPYC, Intel Xeon).", "optB88-vdW single point on a slab in our DFT code, with a search for lower electronic states, 4 runs (80 to 85 atoms): 54 to 191 s each on 16 vCPUs (AMD EPYC, Intel Xeon).", "RPBE single point on a slab in our DFT code, with a search for lower electronic states, 4 runs (80 to 85 atoms): 44 to 101 s each on 16 vCPUs (AMD EPYC, Intel Xeon).", "rev-vdW-DF2 force constants of an adsorbate by finite differences in our DFT code (85 atoms): 1,370 s on 16 vCPUs (Intel Xeon).", "rev-vdW-DF2 relaxation with a molecule's height held in our DFT code, with the learned potential PET-MAD choosing the steps, 2 runs (85 atoms): 149 to 521 s each on 16 vCPUs (Intel Xeon)."]}